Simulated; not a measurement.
{"formula": "SrAg3As2", "space_group": "C2/m", "property": "orbital make-up of the electronic states", "method": {"name": "r²SCAN, with Löwdin's projections of the states", "program": "our DFT code", "known_error": "In our tests on 61 crystals, our DFT code and VASP agreed within 0.05 eV on a centre and 1 point on a share nine times in ten, but another choice of orbitals often changes a share by 10 to 60% of itself, and typically moves a centre by 0.1 eV, or by 0.3 for an early metal's d and 0.7 for a metal's p."}, "notes": ["Our DFT code projects the states on free atoms' orbitals, made orthogonal by Löwdin's method, and our own script averages over energy, so counts and shares are approximate.", "A shell's centre is the mean energy of the middle 80% of its filled states, over all its element's atoms, and its marks are the means around their 10% and 90% points. Its count includes its share of the bonds, so a formally empty shell has one too.", "Energies are from the Fermi level, and states are counted down to −12 eV, or −17 for As 4s and As 4p. A shell may have gaps between its marks, so its centre is a mean and needn't be a level. Weight in a distant band can pull a mark far out, and the centre too.", "Densities of states are of both spins, and are converged to about 5%, except beside narrow peaks and in dips. Those at the Fermi level are averaged over about 0.1 eV, so beside a steep edge they take in its tail.", "The rest of the states lies in shells that aren't named, such as most elements' outer s, or in no orbital, as between the atoms. Most metals' empty p shells aren't projected on, so their neighbours' counts and shares take in part of that weight.", "The empty d shell of Sr is projected on for the shares, and not for the counts.", "The d shell of Sr is wide enough to take in part of the neighbours' states, so its weight at the Fermi level can be too high."], "structure": {"cell": {"a": 16.483, "b": 4.393, "c": 7.915, "beta": 115.71}, "sites": [["Sr", "4i", 0.1444, 0, 0.0617], ["Ag", "4i", 0.0538, 0, 0.3945], ["Ag", "4i", 0.3112, 0, 0.559], ["Ag", "4i", 0.4001, 0, 0.3186], ["As", "4i", 0.2012, 0, 0.7215], ["As", "4i", 0.4829, 0, 0.8274]], "relaxed_in": "r²SCAN", "starting_structure": "a calculated one from the Alexandria database"}, "values": {"filled_shells": {"Ag 4d": {"electrons_per_atom": 9.8, "centre_eV": -4.93, "lower_mark_eV": -6.0, "upper_mark_eV": -3.6}, "As 4s": {"electrons_per_atom": 1.8, "centre_eV": -11.13, "lower_mark_eV": -12.6, "upper_mark_eV": -5.9}, "As 4p": {"electrons_per_atom": 4.3, "centre_eV": -3.08, "lower_mark_eV": -6.0, "upper_mark_eV": -0.8}}, "states_at_the_fermi_level_per_eV_per_atom": 0.22, "mean_states_per_eV_per_atom_in_ranges_from_the_fermi_level": {"−1.5 to 0 eV": 0.36, "−0.3 to 0 eV": 0.2, "0 to 0.3 eV": 0.22, "0 to 1.5 eV": 0.19}, "shares_at_the_fermi_level_percent": {"As 4p": 54, "Ag 4d": 12, "Sr 4d": 11, "As 4s": 5, "the rest": 18}, "states_at_the_fermi_level_per_eV_per_atom_of_its_element": {"Sr 4d": 0.14, "Ag 4d": 0.052, "As 4s": 0.036, "As 4p": 0.36}}, "ground_state": {"method": "r²SCAN", "program": "our DFT code", "energy_above_hull_meV_per_atom": 29, "magnetic_order": "none"}, "notes_on_the_results": {"notes": ["Within 1.5 eV of the Fermi level the density of states, per eV and atom and averaged over about 0.1 eV, is highest (0.62) at −1.45 eV. Within 1.5 eV of the Fermi level it is lowest (0.070) at +1.05 eV."]}, "run_times": {"this_property": ["Our DFT code, r²SCAN single point with density of states, 2 runs (12 atoms, 405 k-points, 2,304-point k-mesh for the density of states): 87 to 88 s each on 16 vCPUs (AMD EPYC).", "Of these, the runs added for the analysis of the shells (methods run: r²SCAN) used 23 vCPU-minutes.", "Of these, the runs added for the analysis of the Fermi level (methods run: r²SCAN) used 23 vCPU-minutes.", "A calculation may also rest on runs that weren't added for it."]}}